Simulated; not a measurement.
{"material": "amorphous SiO₂/largely crystalline HfO₂ with an oxide layer of 50% Sr and 50% Zr", "family": "dipole layers between amorphous silica and largely crystalline hafnia", "design": {"dopant": "Zr", "codopant": "Sr", "share": 50}, "added_cations_1e14_per_cm2": {"Sr": 3.63, "Zr": 3.63}, "method": "Learned potentials made this structure. NEP89 quenched the two films, and PET-MAD relaxed them, and then, with every mass set to 25 u, melted the middle of the stack at 5000 K, held it at 3200 K for 4.5 ps, cooled it to 1400 K in 9 ps and then to 100 K, and relaxed it. r²SCAN at 500 eV (PAW, Γ point, dipole correction) then relaxed it for up to 12 steps, towards 0.12 eV/Å. Atoms tagged 0 stayed where the potentials put them, and those tagged 2 moved as one body. The undoped stacks' and crystalline oxides' values were calculated beforehand in the DFT code, with the same PAW files. A threshold shift is the vacuum step of a blank, which is the same stack with a layer of HfO₂, less this stack's.", "check_against_measurements": "This method missed its check: for six elements, differences between mean shifts were 0.32 V off, where 0.25 was allowed and predicting no change gives 0.44. That supports a large change's direction, and not its size. The other quantities are unchecked. Measured with Sr alone, in other stacks: the most negative of five caps of unknown dose (Kirsch et al., Applied Physics Letters, 2008), whose shifts were 0.25 to 0.6 V in size (Sivasubramani et al., VLSI Symposium 2007). No measured shift was compared for Zr.", "limits": "There is no silicon channel, gate metal or fixed charge, and the layer was put at the interface by hand. The potentials have no explicit long-range electrostatics. PET-MAD's energies favour large dipoles more than r²SCAN's do, so it probably exaggerates differences between layers. The slab's free faces can set its gap. The melt's height is fixed by an assumed volume for each oxide, which the added thickness mostly repeats.", "note": "This is one small glass. Its step scatters from glass to glass by 0.6 to 1.2 V, depending on the layer, so only the mean of many is a prediction. A state's shares are as the DFT code divides it among the atoms, and another division would give other shares.", "zero_of_the_shifts": "The blank only adds HfO₂ to HfO₂, which should shift nothing, yet its vacuum step lies 0.26 ± 0.05 V from that of the stack with no layer, for an unknown cause. So the zero of these shifts is unsure by about that much, and those from the blank were mostly more negative than the measured ones.", "threshold_shift_of_all_cells_V": {"mean": -0.602, "standard_error": 0.078, "cells": 128, "mean_from_the_stack_with_no_layer": -0.338}, "r2SCAN": {"vacuum_step_hafnia_less_silica_eV": -1.423, "slab_gap_eV": 3.968, "highest_filled_state_shares": {"Si": 0.05, "O": 0.94, "Hf": 0.0, "Zr": 0.0, "Sr": 0.01}, "lowest_empty_state_shares": {"Si": 0.0, "O": 0.36, "Hf": 0.24, "Zr": 0.4, "Sr": 0.0}, "threshold_shift_V": 0.571, "largest_force_left_eV_per_angstrom": 0.067, "dopants": {"Sr": {"effective_coordination_number": 4.93, "oxygen_bond_angstrom": 2.503, "share_of_its_oxygens_on_Si": 0.67, "share_of_its_oxygens_on_Hf": 0.52}, "Zr": {"effective_coordination_number": 5.51, "oxygen_bond_angstrom": 2.088, "share_of_its_oxygens_on_Si": 0.27, "share_of_its_oxygens_on_Hf": 0.82}}, "Si_O_Si_bridges": 41, "oxygens_on_one_Si": 14, "O_O_bonds": 0}, "structure_from_the_learned_potentials": {"cell_angstrom": [10.5, 10.5, 29.0], "elements": "Si O Si O O O O O O Si O O O O Si Si O Si O Si O O O O Si O Si Si O O Si O O Si Si Si O O O Si O Si O O O Si Si Si Si O O O O O O O O O O O Si Si O O Si O O Si O O O O O O O Hf Hf O O Hf O O O Hf O O Hf O Hf O O Hf O Hf O O Hf Hf O O Hf O O Hf O O O O Hf Hf Hf O O O O O Hf O Hf O O O O O O O O Hf Hf O O O Hf Hf Hf O O O O O O Hf Hf O Zr O Sr O O O O Zr Zr O Sr O O O O O Sr Zr O Sr", "tags": "00010100001101010001111001111001111101100101001000011001000111011110001111212111112121212121211111221211212122221112212222211211122122121222122211111111111111111111", "positions_angstrom": [[9.522, 5.212, 6.3], [1.116, 10.161, 7.511], [8.882, 2.516, 6.294], [2.159, 6.202, 13.498], [2.77, 6.05, 5.468], [7.773, 3.77, 12.572], [8.828, 3.955, 5.517], [6.67, 3.954, 8.866], [2.35, 8.626, 5.586], [1.227, 9.735, 5.921], [8.663, 8.978, 13.496], [8.427, 6.757, 12.159], [7.623, 1.512, 6.027], [4.663, 8.211, 10.041], [9.323, 7.994, 6.24], [3.321, 4.419, 9.053], [2.025, 3.406, 5.206], [4.542, 7.228, 8.751], [2.175, 1.933, 7.256], [2.914, 0.158, 10.961], [8.67, 1.259, 10.447], [0.842, 1.792, 9.484], [2.04, 9.622, 11.731], [5.944, 7.46, 7.932], [6.15, 8.318, 6.552], [4.553, 10.397, 11.391], [7.586, 7.892, 13.016], [9.611, 7.738, 9.341], [2.85, 0.22, 9.322], [8.635, 5.38, 7.668], [1.447, 2.0, 5.799], [6.795, 9.96, 10.133], [6.121, 2.615, 10.894], [0.136, 2.884, 15.501], [8.004, 5.975, 10.78], [1.497, 2.69, 10.715], [1.71, 0.561, 5.078], [4.228, 3.097, 9.222], [3.486, 6.313, 18.18], [3.375, 7.465, 6.036], [9.518, 6.581, 5.458], [6.334, 3.986, 11.875], [7.717, 8.217, 6.132], [4.153, 5.778, 9.424], [3.365, 7.484, 7.662], [2.111, 4.739, 6.182], [1.177, 5.872, 14.698], [8.258, 4.146, 8.643], [6.875, 0.624, 7.193], [3.033, 4.495, 7.477], [9.944, 7.774, 7.746], [6.257, 8.432, 12.133], [6.458, 5.457, 11.15], [5.924, 9.937, 6.645], [8.842, 2.826, 7.892], [9.421, 9.283, 9.932], [4.935, 7.755, 5.581], [0.576, 4.932, 6.68], [10.242, 9.147, 5.552], [0.166, 6.985, 10.215], [8.296, 10.405, 9.661], [5.76, 2.7, 9.268], [5.98, 1.523, 8.185], [8.081, 7.095, 9.63], [5.602, 9.229, 10.875], [8.737, 4.599, 10.164], [9.865, 2.07, 14.273], [1.67, 0.915, 8.409], [10.326, 1.927, 5.922], [8.086, 10.448, 8.038], [2.102, 4.083, 10.076], [0.989, 4.249, 15.05], [10.272, 6.68, 14.533], [8.071, 8.585, 16.734], [1.412, 4.591, 23.917], [6.519, 7.273, 16.241], [8.418, 6.036, 22.387], [9.609, 3.518, 16.63], [2.881, 8.864, 18.451], [3.294, 7.459, 19.819], [1.398, 6.668, 20.143], [4.929, 6.178, 20.286], [6.66, 2.2, 21.911], [10.231, 2.054, 19.803], [1.406, 2.147, 23.854], [3.474, 3.568, 18.128], [3.161, 3.443, 23.494], [8.648, 3.392, 19.378], [6.662, 3.45, 23.498], [6.569, 3.624, 17.974], [4.915, 9.841, 23.914], [8.345, 10.29, 17.986], [10.159, 7.443, 21.896], [4.648, 10.193, 18.559], [1.443, 0.95, 20.324], [8.269, 8.74, 19.426], [3.348, 7.8, 16.631], [8.92, 0.198, 14.666], [6.665, 10.17, 22.1], [8.418, 9.848, 23.912], [6.756, 2.275, 19.699], [3.165, 4.914, 22.102], [1.243, 3.346, 19.597], [10.027, 7.433, 19.656], [10.162, 10.169, 22.09], [5.057, 3.436, 20.12], [3.16, 2.193, 21.906], [4.652, 6.646, 15.638], [4.916, 0.784, 22.392], [10.165, 8.697, 23.48], [1.413, 0.781, 22.379], [10.154, 2.197, 21.9], [6.758, 7.261, 14.228], [5.042, 8.722, 19.903], [8.389, 6.294, 20.285], [8.414, 2.155, 23.863], [4.916, 6.032, 22.39], [8.178, 6.039, 16.199], [3.167, 8.695, 23.484], [6.676, 7.448, 21.905], [3.169, 7.441, 21.901], [3.167, 10.166, 22.093], [4.909, 4.593, 23.922], [7.906, 0.643, 16.184], [6.532, 0.651, 18.4], [1.415, 7.4, 23.849], [4.782, 0.951, 20.208], [1.329, 10.456, 17.073], [8.351, 4.641, 17.7], [8.425, 7.404, 23.862], [6.664, 4.921, 22.108], [8.366, 0.989, 20.25], [8.413, 0.788, 22.385], [1.414, 6.027, 22.383], [3.049, 2.275, 19.695], [4.908, 2.15, 23.867], [5.255, 8.756, 17.112], [4.92, 7.401, 23.86], [8.414, 4.598, 23.918], [10.164, 4.914, 22.098], [2.616, 9.486, 15.902], [6.67, 8.698, 23.49], [10.161, 3.444, 23.49], [1.416, 9.841, 23.904], [4.955, 4.75, 18.645], [3.045, 0.887, 18.139], [4.524, 6.273, 13.204], [5.14, 3.92, 12.921], [9.858, 6.121, 18.097], [10.09, 0.772, 18.2], [2.687, 1.754, 11.414], [9.814, 7.546, 16.364], [8.968, 2.284, 12.158], [0.326, 2.954, 11.76], [0.536, 7.9, 12.312], [7.744, 0.995, 13.169], [6.515, 6.286, 18.142], [10.368, 9.637, 15.7], [1.636, 6.629, 16.129], [1.106, 1.784, 16.185], [1.497, 4.792, 17.774], [6.723, 7.492, 19.821], [0.134, 8.607, 18.056], [5.336, 1.466, 13.123]]}, "structure_after_r2SCAN": {"cell_angstrom": [10.5, 10.5, 29.0], "elements": "Si O Si O O O O O O Si O O O O Si Si O Si O Si O O O O Si O Si Si O O Si O O Si Si Si O O O Si O Si O O O Si Si Si Si O O O O O O O O O O O Si Si O O Si O O Si O O O O O O O Hf Hf O O Hf O O O Hf O O Hf O Hf O O Hf O Hf O O Hf Hf O O Hf O O Hf O O O O Hf Hf Hf O O O O O Hf O Hf O O O O O O O O Hf Hf O O O Hf Hf Hf O O O O O O Hf Hf O Zr O Sr O O O O Zr Zr O Sr O O O O O Sr Zr O Sr", "tags": "00010100001101010001111001111001111101100101001000011001000111011110001111212111112121212121211111221211212122221112212222211211122122121222122211111111111111111111", "positions_angstrom": [[9.522, 5.212, 6.3], [1.116, 10.161, 7.511], [8.882, 2.516, 6.294], [2.049, 5.963, 13.466], [2.77, 6.05, 5.468], [7.769, 3.661, 12.581], [8.828, 3.955, 5.517], [6.67, 3.954, 8.866], [2.35, 8.626, 5.586], [1.227, 9.735, 5.921], [8.584, 8.809, 13.453], [8.403, 6.662, 12.132], [7.623, 1.512, 6.027], [4.619, 8.224, 10.021], [9.323, 7.994, 6.24], [3.311, 4.411, 9.056], [2.025, 3.406, 5.206], [4.542, 7.228, 8.751], [2.175, 1.933, 7.256], [2.87, 0.131, 10.976], [8.658, 1.208, 10.459], [0.826, 1.79, 9.47], [1.976, 9.59, 11.73], [5.944, 7.46, 7.932], [6.15, 8.318, 6.552], [4.508, 10.364, 11.422], [7.494, 7.752, 12.96], [9.593, 7.705, 9.34], [2.836, 0.212, 9.334], [8.635, 5.38, 7.668], [1.447, 2.0, 5.799], [6.75, 9.946, 10.113], [6.124, 2.563, 10.875], [0.114, 2.545, 15.462], [7.99, 5.916, 10.747], [1.463, 2.673, 10.719], [1.71, 0.561, 5.078], [4.232, 3.102, 9.225], [3.36, 5.856, 18.028], [3.375, 7.465, 6.036], [9.518, 6.581, 5.458], [6.346, 3.912, 11.869], [7.717, 8.217, 6.132], [4.143, 5.779, 9.432], [3.365, 7.484, 7.662], [2.111, 4.739, 6.182], [1.055, 5.535, 14.627], [8.258, 4.146, 8.643], [6.875, 0.624, 7.193], [3.033, 4.495, 7.477], [9.944, 7.774, 7.746], [6.214, 8.363, 12.086], [6.454, 5.379, 11.136], [5.924, 9.937, 6.645], [8.842, 2.826, 7.892], [9.374, 9.236, 9.941], [4.935, 7.755, 5.581], [0.576, 4.932, 6.68], [10.242, 9.147, 5.552], [0.147, 6.949, 10.212], [8.266, 10.369, 9.663], [5.761, 2.698, 9.264], [5.98, 1.523, 8.185], [8.062, 7.052, 9.613], [5.563, 9.222, 10.87], [8.751, 4.566, 10.154], [9.863, 1.783, 14.207], [1.67, 0.915, 8.409], [10.326, 1.927, 5.922], [8.086, 10.448, 8.038], [2.095, 4.063, 10.085], [0.952, 3.903, 14.988], [10.125, 6.296, 14.449], [7.898, 8.148, 16.661], [1.218, 4.035, 23.78], [6.367, 6.848, 16.115], [8.223, 5.48, 22.249], [9.56, 3.158, 16.573], [2.691, 8.396, 18.346], [3.112, 6.963, 19.685], [1.211, 6.15, 19.974], [4.738, 5.647, 20.151], [6.466, 1.644, 21.774], [10.063, 1.581, 19.677], [1.212, 1.592, 23.717], [3.268, 3.112, 18.023], [2.967, 2.887, 23.356], [8.455, 2.899, 19.251], [6.468, 2.894, 23.36], [6.401, 3.149, 17.824], [4.721, 9.286, 23.776], [8.205, 9.834, 17.93], [9.965, 6.887, 21.758], [4.487, 9.702, 18.464], [1.255, 0.423, 20.173], [8.072, 8.234, 19.341], [3.2, 7.358, 16.51], [8.855, -0.036, 14.622], [6.471, 9.614, 21.963], [8.224, 9.292, 23.774], [6.599, 1.796, 19.556], [2.971, 4.358, 21.964], [1.079, 2.859, 19.515], [9.826, 6.956, 19.551], [9.968, 9.613, 21.952], [4.888, 2.916, 19.971], [2.966, 1.637, 21.768], [4.507, 6.258, 15.464], [4.721, 0.229, 22.254], [9.971, 8.141, 23.342], [1.219, 0.226, 22.241], [9.96, 1.641, 21.762], [6.642, 7.077, 14.13], [4.854, 8.198, 19.784], [8.197, 5.764, 20.141], [8.219, 1.599, 23.726], [4.721, 5.477, 22.253], [7.99, 5.58, 16.052], [2.973, 8.14, 23.346], [6.481, 6.892, 21.767], [2.975, 6.886, 21.764], [2.973, 9.61, 21.956], [4.715, 4.038, 23.784], [7.821, 0.269, 16.157], [6.348, 0.17, 18.292], [1.221, 6.844, 23.712], [4.579, 0.424, 20.104], [1.188, 10.007, 17.006], [8.17, 4.223, 17.58], [8.231, 6.848, 23.724], [6.47, 4.365, 21.97], [8.203, 0.464, 20.081], [8.219, 0.233, 22.248], [1.22, 5.472, 22.245], [2.876, 1.778, 19.574], [4.714, 1.595, 23.73], [5.096, 8.303, 17.009], [4.726, 6.845, 23.722], [8.22, 4.043, 23.781], [9.97, 4.359, 21.96], [2.428, 9.024, 15.796], [6.476, 8.142, 23.352], [9.967, 2.888, 23.352], [1.222, 9.286, 23.767], [4.783, 4.252, 18.502], [2.92, 0.424, 18.006], [4.39, 6.146, 13.021], [5.131, 3.854, 12.89], [9.651, 5.702, 17.968], [9.948, 0.334, 18.067], [2.638, 1.724, 11.419], [9.648, 7.15, 16.262], [8.962, 2.158, 12.197], [0.287, 2.926, 11.765], [0.494, 7.79, 12.346], [7.679, 0.868, 13.182], [6.35, 5.802, 18.007], [10.222, 9.246, 15.628], [1.443, 6.254, 16.09], [1.03, 1.392, 16.128], [1.309, 4.411, 17.764], [6.534, 6.98, 19.701], [-0.07, 8.183, 17.991], [5.295, 1.437, 13.173]]}, "run_times": ["melt and quench of 2 cells with the learned potential PET-MAD, 64 runs (164 atoms): 3,184 to 4,962 s each on 4 vCPUs (AMD EPYC, Intel Xeon).", "r²SCAN relaxation, 128 runs (164 atoms): 120 to 1,260 s each on 16 vCPUs (AMD EPYC, Intel Xeon).", "HSE06 single point, 4 runs (164 atoms): 461 to 1,024 s each on 16 vCPUs (AMD EPYC, Intel Xeon)."]}